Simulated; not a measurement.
{"formula": "PbTiO3", "space_group": "P4mm", "property": "a dopant's or impurity's charge states, levels and formation energy", "of": {"defect": "H on O's site", "site": ["O", "1b", 0.5, 0.5, 0.8398]}, "series": ["Guests on O's site in PbTiO3 (P4mm)", "H on O's site in different crystals"], "results": {"r²SCAN": {"method": {"name": "r²SCAN supercell at one k-point, searched from several starting structures in PBEsol, corrected for its size, and set against HSE06's band edges, with the energies of the states that are stable or nearly so from a larger supercell of 115 atoms", "program": "VASP 6.6.1 for the supercells and the alignment of the band edges, and our DFT code for the host's permittivities, gap in HSE06 and competing phases, with our own scripts for the search, the relaxations and the size correction", "known_error": "As it's run here, 16 levels of single donors were 0.12 eV from measured ones on average, or 39% of their mean depth. It gave no value for 4 more, which may be the harder ones. The tests of the method as it's run here weren't blind: the calculation, and our rules for which values count, were refined after results on those cases had been seen, though nothing was fitted to them. With earlier builds and no larger supercell, a blind test missed our pass mark on 20 donors, whose depths were 0.15 eV from measured ones on average (75% of the mean depth). Formation energies were checked only for 8 interstitial 3d metals in Si, and were 0.43 eV (16%) from measured ones on average, and mostly too low.", "formation_energies": "They are VASP's, all lowered by 0.04 eV, which is our DFT code's difference from it on single points at a charge of +1, each with its own elements. That is because VASP's PAW files here are lighter."}, "values": {"host_band_gap_in_HSE06_eV": 3.06, "stable_charges": [1, 0], "further_charges_may_be_stable": true, "transition_levels": [{"charges": "+1/0", "rests_on": "the carrier's orbital in the distorted cell without it, which avoids self-interaction", "above_valence_band_eV": 2.6, "below_conduction_band_eV": 0.46, "kind": "electron localised at the defect"}], "formation_energy_with_fermi_level_at_valence_band_top_eV": {"+1": 0.23, "0": 2.83}, "formation_energy_with_fermi_level_in_mid_gap_eV": 1.76, "growth_for_these_energies": {"favours_the_defect": "most", "chemical_potentials_from_elements_at_0_K_eV": {"H": -0.71, "O": -2.69}, "in_equilibrium_with": ["H₂ gas at 1000 K and 1 bar", "elemental Pb", "solid PbTi₃O₇ from the Materials Project"]}, "unpaired_electrons": {"+1": 0, "0": 1}, "capture_of_a_carrier": {"charge_before": 0, "captures": "hole", "zero_phonon_line_eV": 2.6, "relaxation_energy_eV": 0.75, "mean_phonon_energy_meV": 89, "huang_rhys_factor": 8.4, "classical_barrier_to_nonradiative_capture_eV": 1.13, "emission_peak_if_radiative_eV": 1.85, "emission_width_at_300_K_eV": 0.63}}, "bader_charges": {"method": "Bader's partition of r²SCAN's density in our DFT code, on VASP's structures and spins, in units of e. They are usually much smaller than formal charges.", "by_the_cell's_charge": {"+1": {"guest": -0.55, "atom_that_it_replaces": -1.18, "nearest_neighbours": [{"element": "Ti", "count": 1, "mean_charge": 2.27, "in_the_perfect_crystal": 2.28}]}}}, "second_code": {"method": "Our DFT code repeated the stable states in r²SCAN as single points on VASP's structures and spins, with its own PAW files and its own energies of the elements. It then searched each for a lower electronic state, with the spin free and the atoms held. The structures, the band edges, any change in a larger supercell and any hydrogen-like estimate are taken from the first calculation, so those aren't checked. For a localised carrier only the closed shell at its structure was repeated, since its energy is taken from that.", "levels_above_valence_band": {"(+1/0)": {"VASP_eV": 2.6, "dft_eV": 2.61, "difference_as_percent_of_the_gap": 0.5}}, "formation_energy_from_the_elements_in_mid_gap": {"VASP_eV": 3.78, "dft_eV": 3.74, "difference_as_percent": -1.0}, "search_by_charge": {"+1": "It found no state more than 0.05 eV lower."}}}, "HSE06": {"method": {"name": "HSE06 supercell at one k-point, with the atoms relaxed from where r²SCAN left them after a search in PBEsol, and corrected for its size, with r²SCAN's changes of energy in a larger supercell of 115 atoms", "program": "Our DFT code, after the semilocal runs in VASP 6.6.1, with our own scripts for the search, the relaxations and the size correction", "known_error": "As it's run here, 19 levels of single donors were 0.10 eV from measured ones on average, or 32% of their mean depth. It gave no value for 1 more, which may be the harder ones. The tests of the method as it's run here weren't blind: the calculation, and our rules for which values count, were refined after results on those cases had been seen, though nothing was fitted to them. With an earlier build of VASP, no larger supercell and the atoms held, a blind test missed our pass mark on 20 donors, whose depths were 0.13 eV from measured ones on average (59% of the mean depth)."}, "values": {"host_band_gap_eV": 3.12, "stable_charges": [1, 0], "further_charges_may_be_stable": true, "transition_levels": [{"charges": "+1/0", "above_valence_band_eV": 2.34, "below_conduction_band_eV": 0.77}], "capture_of_a_carrier": {"charge_before": 0, "captures": "hole", "zero_phonon_line_eV": 2.34, "relaxation_energy_eV": 0.95, "mean_phonon_energy_meV": 93, "huang_rhys_factor": 10.2, "classical_barrier_to_nonradiative_capture_eV": 0.51, "emission_peak_if_radiative_eV": 1.39, "emission_width_at_300_K_eV": 0.72}}}, "DD-RSH-CAM": {"method": {"name": "DD-RSH-CAM supercell at one k-point, with the atoms relaxed from where r²SCAN left them after a search in PBEsol, and corrected for its size, with r²SCAN's changes of energy in a larger supercell of 115 atoms", "program": "Our DFT code, after the semilocal runs in VASP 6.6.1, with our own scripts for the search, the relaxations and the size correction", "known_error": "As it's run here, 20 levels of single donors were 0.15 eV from measured ones on average, or 50% of their mean depth, and mostly too deep. The tests of the method as it's run here weren't blind: the calculation, and our rules for which values count, were refined after results on those cases had been seen, though nothing was fitted to them. With an earlier build of VASP, no larger supercell and the atoms held, a blind test missed our pass mark on 17 donors, whose depths were 0.19 eV from measured ones on average (79% of the mean depth)."}, "values": {"host_band_gap_eV": 3.86, "stable_charges": [1, 0], "further_charges_may_be_stable": true, "transition_levels": [{"charges": "+1/0", "above_valence_band_eV": 2.36, "below_conduction_band_eV": 1.5}], "capture_of_a_carrier": {"charge_before": 0, "captures": "hole", "zero_phonon_line_eV": 2.36, "relaxation_energy_eV": 1.08, "mean_phonon_energy_meV": 97, "huang_rhys_factor": 11.0, "classical_barrier_to_nonradiative_capture_eV": 0.38, "emission_peak_if_radiative_eV": 1.28, "emission_width_at_300_K_eV": 0.78}}}}, "agreement": "The functionals r²SCAN, HSE06 and DD-RSH-CAM agree that this defect can turn positive (a donor level), and that it is stable at a charge of +1 and 0. A level counts here however deep it is, and needn't dope the crystal. Further charges may be stable in each. The one level that can be compared is (+1/0): r²SCAN, HSE06 and DD-RSH-CAM put it 85%, 75% and 61% of the way up their gaps, and differ by 24% of the gap. These results aren't independent: the hybrids start from r²SCAN's structures and spins, or from each other's, and try no other charge, and r²SCAN takes HSE06's band edges.", "formation_energy_from_the_elements_in_mid_gap": {"about": "The guest comes from its element at 0 K, and any atom that it replaces returns to its own, so no compound limits their chemical potentials. The Fermi level is in the middle of HSE06's gap, and each method has its own lowest charge there. The elements have r²SCAN's structures and magnetic orders in each method, but for weak moments and moves worth under 0.05 eV, and any change that r²SCAN found in a larger supercell is added in each. Unless it's noted otherwise, the r²SCAN and rev-vdW-DF2 values are VASP's, shifted by our DFT code's difference from it on single points in r²SCAN. The HSE06 value comes from the same code and supercells as its levels, with no dispersion forces. The rev-vdW-DF2 value comes from single points in VASP on r²SCAN's structures and spins, at each charge within 0.5 eV of the lowest in r²SCAN. HSE06's and rev-vdW-DF2's formation energies haven't been checked against measurements.", "r²SCAN": {"program": "VASP, shifted towards our DFT code", "charge": 1, "energy_eV": 3.74}, "HSE06": {"program": "our DFT code", "charge": 1, "energy_eV": 3.49, "by_charge_with_fermi_level_at_valence_band_top_eV": {"+1": 1.93, "0": 4.28}}, "rev-vdW-DF2": {"program": "VASP, shifted towards our DFT code", "charge": 1, "energy_eV": 3.82}, "agreement": {"on_the_sign": "they agree", "spread_eV": 0.33, "spread_as_percent_of_the_mean_size": 9}}, "explaining_quantities": {"about": "These are for the first supercell, and the charges that came out stable, except those whose energy is only an estimate. Each functional relaxes from the last one's structure, and stops once it's predicted to gain under 8 meV more (16 in r²SCAN, after its first step), so distances may be a few hundredths of an Å off its own minimum, or still the last one's. One k-point can split bonds that should be equal, by as much as 6% for a soft centre in a narrow gap, and so a splitting of that size doesn't show a real distortion. A guest's move off its site may be false too. Orbitals are Kohn–Sham ones at the supercell's one k-point, which misses the band edges, and count from that functional's own valence-band top with no correction for the cell's charge, so they aren't transition levels. The nearest atoms needn't all be bonded.", "host_band_edges_on_r²SCAN's_structure_with_the_mean_potentials_aligned": {"r²SCAN": {"valence_band_top_eV": 0.0, "conduction_band_bottom_eV": 2.14}, "HSE06": {"valence_band_top_eV": -0.37, "conduction_band_bottom_eV": 2.69}}, "host_static_permittivity_in_r²SCAN_principal_values": [16.8, 52.2, 52.2], "r²SCAN": {"moments_and_shares": "within VASP's atomic spheres", "nearest_atoms_of_the_replaced_atom_Å": {"Ti": [1.76]}, "by_charge": {"+1": {"nearest_atoms_Å": {"Ti": [1.79]}, "guest_off_its_site_Å": 0.28, "largest_move_of_a_host_atom_Å": 0.31, "the_cell's_moment_μB": 0, "highest_filled_orbital": {"eV": -0.54, "percent_on_the_guest": 3}, "lowest_empty_orbital": {"eV": 2.1, "percent_on_the_guest": 0}}, "0": {"nearest_atoms_Å": {"Ti": [1.88]}, "guest_off_its_site_Å": 0.12, "largest_move_of_a_host_atom_Å": 0.24, "percent_of_the_trapped_carrier_on_the_guest": 0}}}, "HSE06": {"moments_and_shares": "Hirshfeld's and Voronoi's, in our DFT code", "nearest_atoms_of_the_replaced_atom_Å": {"Ti": [1.72]}, "by_charge": {"+1": {"nearest_atoms_Å": {"Ti": [1.81]}, "guest_off_its_site_Å": 0.22, "largest_move_of_a_host_atom_Å": 0.31, "the_cell's_moment_μB": 0, "highest_filled_orbital": {"eV": -0.58, "percent_on_the_guest": 6}, "lowest_empty_orbital": {"eV": 3.09, "percent_on_the_guest": 0}}, "0": {"nearest_atoms_Å": {"Ti": [1.9]}, "guest_off_its_site_Å": 0.03, "largest_move_of_a_host_atom_Å": 0.22, "the_cell's_moment_μB": 1, "moment_on_the_guest_μB": 0.01, "highest_filled_orbital": {"eV": 1.35, "percent_on_the_guest": 5}, "lowest_empty_orbital": {"eV": 3.2, "percent_on_the_guest": 0}}}}, "DD-RSH-CAM": {"moments_and_shares": "Hirshfeld's and Voronoi's, in our DFT code", "nearest_atoms_of_the_replaced_atom_Å": {"Ti": [1.71]}, "by_charge": {"+1": {"nearest_atoms_Å": {"Ti": [1.81]}, "guest_off_its_site_Å": 0.24, "largest_move_of_a_host_atom_Å": 0.34, "the_cell's_moment_μB": 0, "highest_filled_orbital": {"eV": -0.57, "percent_on_the_guest": 3}, "lowest_empty_orbital": {"eV": 3.83, "percent_on_the_guest": 0}}, "0": {"nearest_atoms_Å": {"Ti": [1.93]}, "guest_off_its_site_Å": 0.02, "largest_move_of_a_host_atom_Å": 0.24, "the_cell's_moment_μB": 1, "moment_on_the_guest_μB": 0.01, "highest_filled_orbital": {"eV": 0.57, "percent_on_the_guest": 4}, "lowest_empty_orbital": {"eV": 3.94, "percent_on_the_guest": 0}}}}}, "structure": {"host": {"relaxed_in": "r²SCAN", "relaxed_by": "our DFT code", "cell": {"a": 3.842, "c": 4.483}, "sites": [["Pb", "1a", 0, 0, 0], ["Ti", "1b", 0.5, 0.5, 0.4515], ["O", "1b", 0.5, 0.5, 0.8398], ["O", "2c", 0.5, 0, 0.3487]], "starting_structure": "a measured one from the Crystallography Open Database"}, "defect_in_r²SCAN": {"supercell_vectors_Å": [[7.685, -3.842, 4.483], [3.842, 7.685, -4.483], [-3.842, 7.685, 4.483]], "the_16_nearest_atoms_from_the_guest_by_charge_Å": {"+1": [["Ti", 0.01, 0.01, -1.79], ["O", 0.01, -1.92, -1.93], ["O", -1.92, 0.01, -1.94], ["O", 0.01, 1.93, -1.93], ["O", 1.93, 0.0, -1.94], ["Pb", -1.93, -1.91, 0.95], ["Pb", 1.92, -1.92, 0.96], ["Pb", -1.93, 1.92, 0.96], ["Pb", 1.96, 1.96, 0.98], ["Ti", 0.01, 0.0, 3.06], ["O", 0.01, -1.89, 2.53], ["O", -1.9, 0.01, 2.54], ["O", 1.91, 0.01, 2.54], ["O", 0.01, 1.91, 2.55], ["O", 0.01, -3.84, 0.27], ["O", -3.84, 0.02, 0.28]], "0": [["Ti", 0.01, 0.0, -1.88], ["Pb", -1.92, 1.9, 0.79], ["Pb", 1.92, -1.92, 0.78], ["Pb", -1.93, -1.91, 0.78], ["O", -1.93, 0.0, -2.1], ["Pb", 1.93, 1.94, 0.81], ["O", 1.94, -0.01, -2.1], ["Ti", 0.01, -0.01, 2.88], ["O", 0.0, 2.02, -2.13], ["O", 0.0, -2.03, -2.12], ["O", 0.01, -1.9, 2.36], ["O", 1.91, -0.01, 2.36], ["O", 0.02, 1.89, 2.38], ["O", -1.9, -0.01, 2.38], ["O", 3.85, 0.02, 0.12], ["O", -3.85, 0.01, 0.09]]}}}, "notes": {"on all the methods": ["Charges from +1 to −1 were calculated, in a supercell of 60 atoms whose images lie 9.7 Å apart. There, at one mean-value k-point, away from Γ, VASP relaxed 23 defect structures with PBEsol, and then, with r²SCAN, the best at each charge that the defect held. A relaxation stops, often at its first step in the second functional, once it is predicted to gain under 4 meV more in the first or 8 meV in the second (16 after its first step), and that gain is counted. One that runs out of steps may have up to 50 meV left. The size correction (after Kumagai and Oba) uses a static permittivity of 17 to 52 by axis. Of the structures in PBEsol, 4 began from random distortions on the reported site, at a charge of +1. Where PBEsol left other forms near the best there, the lowest few were relaxed in r²SCAN too. That stage found no clearly lower state that is counted. Each of two sites of O had its own search through the charges. The numbers here are for the site O1, on which the defect costs least in r²SCAN, to within 0.05 eV, at a charge of 0.", "At a charge of −1 the extra electrons spread widely from each of the search's usual starting structures that settled in PBEsol, whose conduction band lies too low. So three distorted starting structures were relaxed again at a k-point where that band lies 0.40 eV higher. None gave a settled structure with those electrons localised in the gap. A DX centre isn't ruled out.", "The levels on the other site are only for information, and are from r²SCAN's energies in the first supercell, counted from HSE06's valence-band top. On O2 it costs 0.03 eV more in mid-gap, and has (+1/0) at 2.88 eV.", "Only the nearest neighbours are listed, so longer bonds may be left out.", "An element's sites are numbered in the order in which the structure lists them.", "Every value leaves out spin–orbit coupling, which in r²SCAN narrows the host's gap by 0.02 eV (1%).", "The host was relaxed with its symmetry kept. On a coarser k-mesh that both codes took, VASP's gap with the supercell's PAW files differs from our DFT code's in HSE06 by −0.065 eV (−2.1%), and in DD-RSH-CAM by −0.062 eV (−1.7%). The conduction-band bottom is set by our DFT code's gap, so depths below it from VASP's cells would change by as much against VASP's own.", "DD-RSH-CAM's share of exact exchange comes from the electronic permittivity in r²SCAN, and wasn't made self-consistent. Fitted to the screening in the random-phase approximation on r²SCAN's bands, its inverse range is 1.40 Å⁻¹.", "The search can still miss a lower structure. In 91 settled defects of a random sample, twelve further random starting structures at each charge that they held lowered the least energy at some Fermi level by over 0.1 eV in 11, in r²SCAN's first supercell. The median of those falls was 0.4 eV (17% of the gap), and the largest 1.9 eV. Counting unstable charges too, 27 of 424 states fell by over 0.1 eV. This record's values include no such further random structures.", "To scale any error here, 0.1 eV is 3.3% of this crystal's gap in HSE06. The tests and other runs of ours that the methods' notes cite mostly used earlier builds of the programs."], "on r²SCAN": ["Aligned by the mean electrostatic potential, HSE06's valence-band top lies 0.37 eV below r²SCAN's, and its conduction-band bottom 0.55 eV above r²SCAN's, whose gap is 2.14 eV with the supercell's settings. Unless it is said below, a deep level stays put while those edges move, so its depth changes by that edge's shift.", "With r²SCAN, VASP also relaxed the states that are stable or nearly so in a larger supercell, of 115 atoms whose images lie 12.2 Å apart, and corrected them likewise. That changed their energies by −0.03 eV at +1 and −0.03 eV at 0 with the electron trapped. The results include those changes, while the structures and the relaxation that follows a capture are the first cell's. Any other charge takes the change of the nearest one that was repeated without a trapped carrier. Counting from the valence-band top, the first cell alone gave (+1/0) at 2.59 eV.", "At the level (+1/0) the electron is localised on a single Ti (one with 1 H and 5 O neighbours). Its energy is taken from the orbital that it fills, in the distorted cell with that orbital empty, since r²SCAN would spread it out, and moves with the conduction-band bottom from r²SCAN to HSE06. It isn't known whether the defect can turn negative, since no starting structure put a second electron into the first one's distortion.", "At a charge of +1, it has 1 Ti at 1.79 Å, where O had 1 Ti at 1.74 Å, and lies 0.3 Å off the site. At a charge of 0 the defect has the localised electron. 84% of its orbital is on one Ti. The Ti's bond to H, of 1.79 Å, lengthens by 0.09 Å, and its 5 bonds to O, of 1.93 to 2.27 Å, lengthen by between 0.02 and 0.11 Å.", "At a charge of 0 the defect can capture a hole from the valence-band top, which frees 2.60 eV. The atoms then move, by 2.1 amu^½ Å in mass-weighted distance, and give 0.75 eV to phonons, so the emission peaks at 1.85 eV. Of that relaxation, 0.29 eV is the correction for the cell's size, mostly for the ions' polarisation beyond it. The motion and its forces are only those within the cell. By the forces that set off that motion, the phonons' mean energy is 89 meV, and so the Huang–Rhys factor is 8.4. That makes the band 0.61 eV wide at half its height in the cold, and 0.63 eV at 300 K. The two states' parabolas cross 1.1 eV up, which is the classical barrier to capture without light. Any error in HSE06's gap passes into these energies. Stiff modes rule the phonons' mean energy, so the Huang–Rhys factor is a lower bound. In our tests of an earlier version of this method in GaN, emission peaks were 0.15 to 0.9 eV too low, or 4 to 26% of its gap.", "H₂ and O₂ are taken as no richer than at 1000 K and 1 bar, and all else is at 0 K. ", "In such a compound of Pb and Ti, HSE06's gap may be too wide as well as too narrow, and the levels' depths err with it. The edges' error also passes into the formation energies of charged states, and of those with a shallow or localised carrier.", "The chemical potentials rest on energies at 0 K in r²SCAN, by our DFT code, of the elements, the host and any competing phases, each relaxed within its symmetry and searched for lower magnetic states in small cells. Those phases were picked from lists of known and predicted crystals by earlier calculations and learned potentials' estimates, so one may have been missed. Unmeasured cells that seem to be only the host with a little of the guest weren't counted."], "on HSE06": ["Our DFT code then relaxed the perfect cell and two of the defect's structures in HSE06, on the same lattice. The perfect cell's atoms moved by up to 0.04 Å, which gained 0.22 eV, and the defect's structures were given the same moves beforehand. The valence-band top and the gap of 3.12 eV are HSE06's by our DFT code for the crystal's own cell, whose atoms were relaxed likewise, but on a k-mesh and with its symmetry kept. That widened the gap by 0.06 eV.", "At each structure's end our DFT code searched for a lower electronic state, with the net spin free. The atoms were held in that search, so it can miss a state that is lower only once they have moved. For the states that count it found none more than 0.03 eV lower.", "With r²SCAN, VASP also relaxed the states that are stable or nearly so in a larger supercell, of 115 atoms whose images lie 12.2 Å apart, and corrected them likewise. That changed their energies by −0.03 eV at +1 and −0.03 eV at 0. HSE06 wasn't run in that cell, and its energies at those charges are given the same changes. Any other charge takes the change of the nearest one that was repeated without a trapped carrier. Where its own electron is spread and not trapped, that state takes the change of the one without it.", "As the Fermi level rises through the gap, the defect's charge goes from +1 to 0. (+1/0) lies 2.34 eV above the valence-band top and 0.77 eV below the conduction-band bottom. No negative state was found to be stable in the gap (but no starting structure put a second electron into the first one's distortion).", "Counting from the valence-band top, the study from r²SCAN's energies, in HSE06's gap of 3.06 eV on r²SCAN's structure, has (+1/0) at 2.60 eV. That study's energy at a charge of 0 isn't plain r²SCAN's, whose self-interaction tends to spread a carrier. The trapped electron's energy is taken from its orbital, as calculated in the same structure without that carrier.", "At a charge of +1, it has 1 Ti at 1.81 Å, where O had 1 Ti at 1.70 Å. At a charge of 0, with one unpaired electron and 84% of the atoms' spin on one Ti, it has 1 Ti at 1.90 Å, where O had 1 Ti at 1.70 Å.", "The defect's own relaxation in HSE06 gained 0.02 eV at +1 and 0.02 eV at 0. With self-interaction taken out, the study in r²SCAN traps an electron 0.46 eV from the conduction-band bottom, at a charge of 0. Methods can differ by half an eV or more on such a carrier, even on one structure.", "At a charge of 0 the defect can capture a hole from the valence-band top, which frees 2.34 eV. The atoms then move, by 2.3 amu^½ Å in mass-weighted distance, and give 0.95 eV to phonons, so the emission peaks at 1.39 eV. Of that relaxation, 0.30 eV is the correction for the cell's size, mostly for the ions' polarisation beyond it. The motion and its forces are only those within the cell. By the forces that set off that motion, the phonons' mean energy is 93 meV, and so the Huang–Rhys factor is 10. That makes the band 0.70 eV wide at half its height in the cold, and 0.72 eV at 300 K. The two states' parabolas cross 0.51 eV up, which is the classical barrier to capture without light. Any error in HSE06's gap passes into these energies. Stiff modes rule the phonons' mean energy, so the Huang–Rhys factor is a lower bound. This hybrid's light, as it's calculated here, wasn't checked against measurement.", "In such a compound of Pb and Ti, HSE06's gap may be too wide as well as too narrow, and the levels' depths err with it."], "on DD-RSH-CAM": ["Our DFT code then relaxed the perfect cell and two of the defect's structures in DD-RSH-CAM, on the same lattice. The perfect cell's atoms moved by up to 0.05 Å, which gained 0.43 eV, and the defect's structures were given the same moves beforehand. The valence-band top and the gap of 3.86 eV are DD-RSH-CAM's by our DFT code for the crystal's own cell, whose atoms were relaxed likewise, but on a k-mesh and with its symmetry kept. That widened the gap by 0.10 eV. DD-RSH-CAM's share of exact exchange falls from 100% at short range to 17% at long range, which is the inverse of the crystal's electronic permittivity, and is half way between at 0.3 Å. Where a band edge is made of d levels whose shell isn't full, DD-RSH-CAM's gap can be far too wide: by 1 to 3 eV in the monoxides from MnO to NiO (Liu et al., 2020, J. Phys.: Condens. Matter 32, 015502). In our tests it is 0.7 eV too wide in TiO₂, whose shell is empty, and in LiCoO₂, whose cobalt has no moment, it is 6.5 eV where HSE06 gives 4.2.", "At each structure's end our DFT code searched for a lower electronic state, with the net spin free. The atoms were held in that search, so it can miss a state that is lower only once they have moved. For the states that count it found none more than 0.03 eV lower.", "With r²SCAN, VASP also relaxed the states that are stable or nearly so in a larger supercell, of 115 atoms whose images lie 12.2 Å apart, and corrected them likewise. That changed their energies by −0.03 eV at +1 and −0.03 eV at 0. DD-RSH-CAM wasn't run in that cell, and its energies at those charges are given the same changes. Any other charge takes the change of the nearest one that was repeated without a trapped carrier. Where its own electron is spread and not trapped, that state takes the change of the one without it.", "As the Fermi level rises through the gap, the defect's charge goes from +1 to 0. (+1/0) lies 2.36 eV above the valence-band top and 1.50 eV below the conduction-band bottom. No negative state was found to be stable in the gap (but no starting structure put a second electron into the first one's distortion).", "Counting from the valence-band top, the study from r²SCAN's energies, in HSE06's gap of 3.1 eV, has (+1/0) at 2.60 eV. That puts (+1/0) 0.46 eV below HSE06's conduction-band bottom. That study's energy at a charge of 0 isn't plain r²SCAN's, whose self-interaction tends to spread a carrier. The trapped electron's energy is taken from its orbital, as calculated in the same structure without that carrier.", "At a charge of +1, it has 1 Ti at 1.81 Å, where O had 1 Ti at 1.69 Å. At a charge of 0, with one unpaired electron and 86% of the atoms' spin on one Ti, it has 1 Ti at 1.93 Å, where O had 1 Ti at 1.69 Å.", "The defect's own relaxation in DD-RSH-CAM gained 0.03 eV at +1 and 0.04 eV at 0. With self-interaction taken out, the study in r²SCAN traps an electron 0.46 eV from the conduction-band bottom, at a charge of 0. Methods can differ by half an eV or more on such a carrier, even on one structure.", "At a charge of 0 the defect can capture a hole from the valence-band top, which frees 2.36 eV. The atoms then move, by 2.3 amu^½ Å in mass-weighted distance, and give 1.08 eV to phonons, so the emission peaks at 1.28 eV. Of that relaxation, 0.31 eV is the correction for the cell's size, mostly for the ions' polarisation beyond it. The motion and its forces are only those within the cell. By the forces that set off that motion, the phonons' mean energy is 97 meV, and so the Huang–Rhys factor is 11. That makes the band 0.76 eV wide at half its height in the cold, and 0.78 eV at 300 K. The two states' parabolas cross 0.38 eV up, which is the classical barrier to capture without light. Any error in DD-RSH-CAM's gap passes into these energies. Stiff modes rule the phonons' mean energy, so the Huang–Rhys factor is a lower bound. This hybrid's light, as it's calculated here, wasn't checked against measurement."]}, "run_times": ["HSE06 single point, with a search for lower states, in our DFT code, 2 runs (60 atoms): 199 to 268 s each on 8 vCPUs (AMD EPYC, Intel Xeon).", "HSE06 relaxation, with a search for lower states, in our DFT code, 3 runs (60 atoms): 326 to 568 s each on 8 vCPUs (AMD EPYC, Intel Xeon).", "HSE06 band edges of the host in our DFT code (5 atoms): 8 s on 16 vCPUs (AMD EPYC).", "HSE06 relaxation of the host's own cell in our DFT code (5 atoms): 46 s on 8 vCPUs (Intel Xeon).", "HSE06 band edges of the host in our DFT code (5 atoms): 23 s on 8 vCPUs (Intel Xeon).", "DD-RSH-CAM single point, with a search for lower states, in our DFT code, 2 runs (60 atoms): 262 to 494 s each on 8 vCPUs (AMD EPYC, Intel Xeon).", "DD-RSH-CAM relaxation, with a search for lower states, in our DFT code, 3 runs (60 atoms): 485 to 890 s each on 8 vCPUs (AMD EPYC, Intel Xeon).", "DD-RSH-CAM band edges of the host in our DFT code (5 atoms): 13 s on 16 vCPUs (AMD EPYC).", "DD-RSH-CAM relaxation of the host's own cell in our DFT code (5 atoms): 74 s on 8 vCPUs (Intel Xeon).", "DD-RSH-CAM band edges of the host in our DFT code (5 atoms): 29 s on 8 vCPUs (AMD EPYC).", "HSE06 single point of a reference in our DFT code, 2 runs (2 atoms): 5 to 10 s each on 8 vCPUs (AMD EPYC).", "r²SCAN single point, with a search for lower states, in our DFT code, 3 runs (60 atoms): 40 to 56 s each on 8 vCPUs (AMD EPYC, Intel Xeon).", "r²SCAN single point of a reference in our DFT code, 2 runs (2 atoms): 4 to 9 s each on 8 vCPUs (AMD EPYC)."]}